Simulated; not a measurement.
{"formula": "BaZn(BO3)F", "space_group": "P-6", "property": "point defect", "of": {"defect": "B vacancy"}, "method": {"name": "HSE06 supercell at one k-point, with the atoms held where r²SCAN left them after a search in PBEsol, and corrected for its size", "program": "VASP 6.6.1, with our DFT code for the band gap and the permittivities, and pydefect 0.10.1 for the correction"}, "notes": ["Charges from +3 to −3 were calculated, in a supercell of 56 atoms whose images lie 10.0 Å apart. There, at one mean-value k-point, away from Γ, VASP relaxed 38 defect structures with PBEsol, and then, with r²SCAN, the best at each charge that the defect held. A relaxation stops, often at its first step in the second functional, once it is predicted to gain under 4 meV more in the first or 8 meV in the second, and that gain is counted. One that runs out of steps may have up to 50 meV left. The size correction (after Kumagai and Oba) uses a static permittivity of 8.9 to 11.7 by axis.", "The remaining notes are on the crystal's structure and ground state.", "The gap in r²SCAN is typically 20 to 30% too narrow, by our tests."], "caution": "Some of these results are doubtful; see the notes after them.", "values": {"stable_charges": null, "transition_levels": null}, "structure": {"cell": {"a": 5.062, "c": 4.294}, "sites": [["Ba", "1a", 0, 0, 0], ["Zn", "1d", "1/3", "2/3", 0.5], ["B", "1f", "2/3", "1/3", 0.5], ["O", "3k", 0.3837, 0.074, 0.5], ["F", "1c", "1/3", "2/3", 0]], "relaxed_in": "r²SCAN", "starting_structure": "a measured one from the Crystallography Open Database"}, "ground_state": {"method": "r²SCAN", "program": "our DFT code", "energy_above_hull_meV_per_atom": 8, "magnetic_order": "none"}, "notes_on_the_results": {"notes": ["VASP then ran HSE06 on seven of the defect's structures and on the perfect cell, with the atoms held. Those are the states that were stable in r²SCAN or might become so, and the hybrid hasn't tested any other charge. The valence-band top is the perfect cell's highest level, moved by r²SCAN's step from its k-point to the true top, and the gap of 5.5 eV is HSE06's by our DFT code.", "Its levels in HSE06 aren't settled, since not every run finished soundly.", "Counting from the valence-band top, the study from r²SCAN's energies, in the same gap, has (+2/+1) at 1.08 eV; (+1/0) at 2.76 eV; (0/−1) at 2.80 eV; (−1/−3) at 3.31 eV.", "These further numbers aren't settled. By HSE06's own states, at +2, +1, 0, −1, −2 and −3, (+2/+1) lies 1.04 eV above the valence-band top, (+1/−1) lies 2.40 eV below the conduction-band bottom and (−1/−3) lies 2.27 eV below the conduction-band bottom."], "on_the_method": {"known_error": "This sort of defect wasn't checked systematically, but donors' levels deeper than 0.1 eV were 0.3 eV from measured ones on average, and anion vacancies' 0.5 eV."}}, "run_times": {"this_property": ["Our DFT code, r²SCAN single point (7 atoms, 150 k-points): 5 s on 4 vCPUs (Intel Xeon 6975P-C).", "Our DFT code, HSE06 single point with band energies (7 atoms, 80 k-points, bands at 3 k-points): 20 s on 16 vCPUs (AMD EPYC).", "Our DFT code, r²SCAN single point with band energies (7 atoms, 252 k-points, bands at 4 k-points): 7 s on 4 vCPUs (AMD EPYC).", "Our DFT code, r²SCAN DFPT Γ-point phonons, permittivity and Born charges with their ground state (7 atoms, 150 k-points, further k-points of its own for the field's response): 10 s on 16 vCPUs (AMD EPYC).", "pydefect, finite-size charge corrections, 46 runs: 2 to 6 s each on 4 vCPUs, summing to 2.1 min.", "Its runs, timed or not, include those on the perfect crystal, and the semilocal search for the defect's structures."]}}